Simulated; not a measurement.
{"formula": "Na2CuHgF8", "space_group": "P-1", "property": "magnetic ground state among collinear orders", "method": {"name": "r²SCAN", "program": "dft", "known_error": "On insulators without a U in our tests, it told rightly whether a magnet has a net moment or is an antiferromagnet in 124 of 135, missed measured ordered moments by 0.4 μB on average, and gave an order to 9 of 22 that really have none. Its competing phases and elements may have used any of our builds. Put on one zero, their energies agreed within 0.13 meV per atom in nine of ten, but about one magnetic run in fifty ended in another state."}, "notes": ["The moments are spins alone, and a site's is that within a sphere whose radius is about 0.4 of its atom's shortest bond.", "A label such as F1 counts that element's sites, in the structure's order.", "The values with spin–orbit coupling rest on a further run, with no atom moved and the spins started along c. All the others leave it out."], "caution": "Some of these results are doubtful; see the notes after them.", "values": {"magnetic_order": "ferromagnetic", "kind_of_order_is_decided_in_this_method": false, "net_moment_μB_per_formula_unit": 1.0, "magnetisation_T": 0.073, "site_moments_μB": {"Hg": 0.33, "F1": 0.17, "F4": 0.16}, "with_spin_orbit": {"sizes_of_spin_moments_μB": {"Hg": 0.33, "F": {"from": 0.0, "to": 0.16}}, "net_spin_moment_μB_per_formula_unit": 0.98}, "without_it_on_the_same_k_points": {"sizes_of_spin_moments_μB": {"Hg": 0.33, "F": {"from": 0.0, "to": 0.17}}, "net_spin_moment_μB_per_formula_unit": 1.0}, "list_of_orders": [{"order": "spins opposed in none of the Hg–Hg pairs at 3.92 Å, none at 5.31 Å and all at 7.84 Å", "energy_meV_per_magnetic_atom": 0.0}, {"order": "parallel spins", "energy_meV_per_magnetic_atom": 0}, {"order": "spins opposed in none of the Hg–Hg pairs at 3.92 Å, all at 5.31 Å and none at 7.84 Å", "energy_meV_per_magnetic_atom": 0.6}, {"order": "spins opposed in none of the Hg–Hg pairs at 3.92 Å, all at 5.31 Å and all at 7.84 Å", "energy_meV_per_magnetic_atom": 0.7}, {"order": "spins opposed in all of the Hg–Hg pairs at 3.92 Å, all at 5.31 Å and all at 7.84 Å", "energy_meV_per_magnetic_atom": 1.1}]}, "structure": {"cell": {"a": 3.916, "b": 5.31, "c": 7.842, "alpha": 81.12, "beta": 87.17, "gamma": 80.89}, "sites": [["Na", "2i", 0.4941, 0.489, 0.7587], ["Cu", "1a", 0, 0, 0], ["Hg", "1b", 0, 0, 0.5], ["F", "2i", 0.0596, 0.2698, 0.2866], ["F", "2i", 0.0721, 0.1976, 0.8046], ["F", "2i", 0.3762, 0.7795, 0.9691], ["F", "2i", 0.4517, 0.7594, 0.4615]], "relaxed_in": "r²SCAN", "starting_structure": "a calculated one from the Alexandria database"}, "ground_state": {"method": "r²SCAN", "program": "dft", "energy_above_hull_meV_per_atom": 36}, "notes_on_the_results": {"notes": ["By their coarse meshes of k-points, the list's energies can be several meV off.", "The magnetic order is undecided, since the lowest states are too close to rank with confidence. One of them has opposed spins and no net moment, and the values are for another.", "This is the lowest state found from 13 collinear starts. The list's distances and energies, per Hg, are from rougher runs with fewer k-points, on the structure relaxed from parallel spins. With the full k-points, and relaxed only where that promised a gain, the best other state lies within 0.1 meV per Hg of it. In the rougher runs, an opposed order at +0.7 meV per Hg has a gap in r²SCAN that is 0.05 eV wider than parallel spins'. The list leaves out further states, from +1.1 up.", "At its size, the gap in r²SCAN is typically 20 to 40% too narrow, by our tests, and can be under half the real one."]}}